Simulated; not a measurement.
{"formula": "Sc2Br3Cl", "space_group": "C2/m", "property": "effective masses", "method": {"name": "r²SCAN+rVV10 without spin–orbit coupling or phonons, as the bare bands' conductivity masses, averaged over each edge's carriers at 300 K", "program": "The DFT code and BoltzTraP2 26.3.1", "known_error": "We have no test on magnets or on bands as narrow as its holes', whose masses depend strongly on the functional, and whose real carriers often hop as small polarons."}, "notes": ["The layers lie in the bc plane.", "A carrier's mass is the harmonic mean over directions.", "The distance to the next band is the least at one k-point, among the states within 0.1 eV of the edge.", "A density-of-states mass is that of one band with both spins which would hold as many carriers.", "The moments are held in their order, which a real crystal may have lost at 300 K. Another order, even of nearly the same energy, can halve or double a heavy mass.", "Values are capped at 50 mₑ. A heavier mass is only rough, and the interpolation's noise can make it far too light.", "Coordinates of k are in the reciprocal axes of the conventional cell.", "The remaining notes are on the crystal's structure and ground state.", "Without a U, the gap in r²SCAN+rVV10 of a compound with moments on an open d shell can be several times too narrow.", "r²SCAN+rVV10 can choose the wrong magnetic order, or give one to a crystal that really has none."], "caution": "Some of these results are doubtful; see the notes after them.", "structure": {"cell": {"a": 15.229, "b": 3.678, "c": 12.675, "beta": 119.17}, "sites": [["Sc", "4i", 0.2468, 0, 0.1049], ["Sc", "4i", 0.2495, 0, 0.6053], ["Br", "4i", 0.133, 0, 0.2252], ["Br", "4i", 0.3925, 0, 0.5346], ["Br", "4i", 0.3923, 0, 0.0415], ["Cl", "4i", 0.1527, 0, 0.7353]], "relaxed_in": "r²SCAN+rVV10", "starting_structure": "a calculated one from the Alexandria database"}, "values": {"electron_mass_mₑ": 2.4, "electron_masses_by_direction_mₑ": {"along b": 0.83, "at 9° from the normal to the ab plane": 33, "at 9° from a": "over 50"}, "electron_mass_within_layers_mₑ": 1.6, "electron_density_of_states_mass_mₑ": 5.8, "effective_density_of_conduction_states_at_300_K_per_cm3": 3.5e+20, "conduction_bottom_at": "near k = (0.79, 0.11, −0.3)", "distance_to_the_next_conduction_band_of_its_spin_eV": 0.03, "distance_to_the_conduction_bottom_of_the_other_spin_eV": 0.02, "hole_mass_mₑ": 4.2, "hole_masses_by_direction_mₑ": {"along a": 2.8, "along b": 2.9, "normal to the ab plane": "over 50"}, "hole_mass_within_layers_mₑ": 4.6, "hole_density_of_states_mass_mₑ": 3.2, "effective_density_of_valence_states_at_300_K_per_cm3": 1.4e+20, "valence_top_at": "zone-boundary point k = (1, 0, −0.5)", "distance_to_the_next_valence_band_of_its_spin_eV": 0.04, "distance_to_the_valence_top_of_the_other_spin_eV": 0.11}, "ground_state": {"method": "r²SCAN+rVV10", "program": "dft", "energy_above_hull_meV_per_atom": 15, "magnetic_order": "ferrimagnetic"}, "notes_on_the_results": {"notes": ["Electrons, whose edge lies at a point near k = (0.79, 0.11, −0.3): 0.83 mₑ along b, 33.4 at 9° from the normal to the ab plane and 68 at 9° from a, with a harmonic mean of 2.40. Within the layers the mass runs from 0.83 mₑ along b to 35.6 along c, with a harmonic mean of 1.62. Their density-of-states mass, that of one band with both spins which would hold as many carriers as all their valleys do, is 5.80 mₑ. At the edge's own wavevector, the next band of its spin lies 0.39 eV higher. Among the states within 0.1 eV of the edge, that vertical distance falls to about 0.03 eV. The other spin's edge lies about 0.02 eV higher.", "Holes, whose edge lies at the zone-boundary point k = (1, 0, −0.5): 2.79 mₑ along a, 2.90 along b and 100 normal to the ab plane, with a harmonic mean of 4.21. Within the layers the mass runs from 2.90 mₑ along b to 11.0 along c, with a harmonic mean of 4.59. Their density-of-states mass, that of one band with both spins which would hold as many carriers as all their valleys do, is 3.22 mₑ. At the edge's own wavevector, the next band of its spin lies 0.31 eV lower. Among the states within 0.1 eV of the edge, that vertical distance falls to about 0.04 eV. The other spin's edge lies about 0.11 eV lower.", "HSE06 puts the valence top near k = (0.79, 0.11, −0.3), so the holes' masses may differ from these.", "The gap of these bands, 0.36 eV, is well under HSE06's, 0.79, so their edges may be other states than the real ones, or have other shapes.", "The remaining notes are on the crystal's structure and ground state.", "Its opposed Sc moments are equal, as in an antiferromagnet, and it counts as ferrimagnetic only because no symmetry relates their sites."]}, "run_times": {"this_property": ["r²SCAN+rVV10 single point with band energies, 6 runs (12 atoms, 144 k-points, spin-polarised): from 11 s (bands at 2 k-points) to 49 s (bands at 320 k-points) on 16 vCPUs (Intel Xeon), summing to 2.8 min.", "BoltzTraP2, band interpolation and Boltzmann transport (12 atoms, 10 bands, 570 irreducible k-points): 8 s on 4 vCPUs (AMD EPYC).", "Together these used 46 vCPU-minutes."]}}